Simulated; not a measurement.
{"formula": "Ba2In2Se5", "space_group": "Pbca", "property": "relaxed structure and ground state", "method": {"name": "optB88-vdW", "program": "VASP 6.6.1", "in_general": "The crystal is relaxed with density functional theory in VASP, a plane-wave PAW code, using optB88-vdW, a nonlocal van der Waals functional, with spin. DFT starts from a learned potential's guess (PET-MAD or PET-OMat) where that lies near the starting structure, and from the starting structure too where the guess goes far. A few collinear magnetic orders are tried wherever a moment survives, and the relaxation keeps the starting symmetry unless such an order lowers it. All this is at 0 K, for perfectly ordered crystals, without zero-point energy, spin–orbit coupling or a Hubbard U. VASP gives the energies, forces and stresses, and our own optimiser moves the atoms and the cell, with the stress corrected for the finite cutoff."}, "values": {"volume_Å3_per_atom": 31.28, "density_g_per_cm3": 5.3, "formation_energy_eV_per_atom": -1.327, "band_gap_eV": 1.29, "least_direct_gap_eV": 1.29, "magnetic_order": "none"}, "structure": {"cell": {"a": 12.341, "b": 13.744, "c": 13.276}, "sites": [["Ba", "8c", 0.0053, 0.1918, 0.0307], ["Ba", "8c", 0.2495, 0.6893, 0.7462], ["In", "8c", 0.0601, 0.5525, 0.1933], ["In", "8c", 0.2299, 0.0282, 0.466], ["Se", "8c", 0.002, 0.7298, 0.2164], ["Se", "8c", 0.0684, 0.5751, 0.8944], ["Se", "8c", 0.0869, 0.0261, 0.8761], ["Se", "8c", 0.2307, 0.0433, 0.148], ["Se", "8c", 0.2428, 0.2145, 0.4894]], "relaxed_in": "optB88-vdW", "starting_structure": "a measured one from the Crystallography Open Database", "before_relaxation": {"space_group": "Pbca", "cell": {"a": 12.225, "b": 13.657, "c": 13.182}, "sites": [["Ba", "8c", 0.0049, 0.1926, 0.0299], ["Ba", "8c", 0.2496, 0.6904, 0.744], ["In", "8c", 0.0602, 0.5511, 0.1957], ["In", "8c", 0.2281, 0.0267, 0.4651], ["Se", "8c", 0.0022, 0.7264, 0.2174], ["Se", "8c", 0.0675, 0.5734, 0.8928], ["Se", "8c", 0.0906, 0.0261, 0.876], ["Se", "8c", 0.2334, 0.0431, 0.1449], ["Se", "8c", 0.2403, 0.2113, 0.4874]]}}, "measured": ["Measured at an unlisted temperature: a = 12.225 Å, b = 13.657 Å and c = 13.182 Å (Eisenmann and Hofmann, Zeitschrift für anorganische und allgemeine Chemie 580, 151, 1990; COD 1539701). The relaxed volume is 2.3% larger. In the measured cell, the relaxed fractional coordinates put every atom within 0.06 Å of its measured place."], "notes_on_the_results": {"notes": ["Relaxed Ba₂In₂Se₅: space group Pbca, 72 atoms in the primitive cell, 31.28 Å³ per atom, 5.30 g/cm³", "Neighbours: Ba1 has 8 Se at 3.23 to 3.79 Å. Ba2 has 8 Se at 3.27 to 3.91 Å [1 more Se at 4.63 Å]. In1 and In2 have 4 Se at 2.56 to 2.68 Å [InSe₄, with angles of 94 to 129°]. Se1 and Se5 have 1 In at 2.56 to 2.59 Å and 4 Ba at 3.25 to 3.49 Å. Se2 has 2 In at 2.62 and 2.63 Å (105° apart) and 2 Ba at 3.37 and 3.48 Å. Se3 has 2 In at 2.66 and 2.68 Å (113° apart) and 3 Ba (1 at 3.23, 1 at 3.43 and 1 at 3.48 Å). Se4 has 2 In at 2.65 Å (93° apart) and 3 Ba (1 at 3.46, 1 at 3.79 and 1 at 3.91 Å). The shortest In–In distance is 3.84 Å.", "Formation energy: −1.327 eV per atom, from bcc Ba (space group Im-3m), tetragonal In (space group I4/mmm) and trigonal Se (space group P3_121).", "Magnetism: no moments survive from a start with parallel spins.", "Band gap (optB88-vdW): 1.29 eV, direct, at Γ."]}, "run_times": {"this_calculation": ["The learned potential PET-MAD, first guess at the structure, which DFT may not use (72 atoms): 16 s on 4 vCPUs (Intel Xeon).", "VASP, optB88-vdW single point, 2 runs (72 atoms): 27 min (2 k-points, spin-polarised, light settings) and 71 min (3×3×3 k-mesh) on 32 vCPUs (AMD EPYC).", "The learned potential PET-OMat, finite-difference Hessian to precondition DFT's relaxation (72 atoms): 26 s on 4 vCPUs (Intel Xeon).", "VASP, optB88-vdW relaxation (72 atoms, 2 k-points, 4 steps): 66 min on 32 vCPUs (AMD EPYC).", "VASP, optB88-vdW single point with band energies (72 atoms, 4 k-points, bands at 48 k-points): 2.9 h on 32 vCPUs (AMD EPYC).", "Together these used 180 vCPU-hours."]}}